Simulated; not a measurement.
{"formula": "Pb2InGaS5", "space_group": "Cmc2_1", "property": "relaxed structure and formation energy", "method": {"name": "r²SCAN", "program": "dft", "known_error": "On compounds other than oxides and halides in our tests, it missed measured formation enthalpies by 0.06 eV per atom and volumes by 1.6% on average. Its competing phases and elements may have used any of our builds. Put on one zero, their energies agreed within 0.13 meV per atom in nine of ten, but about one magnetic run in fifty ended in another state."}, "notes": ["A learned potential took the relaxation's first steps, and DFT finished it. No distortion of lower symmetry was looked for, except any that an order of spins or orbitals brings, so the crystal may be unstable against one.", "The values with spin–orbit coupling rest on a further run, with no atom moved. All the others leave it out. In our tests on four compounds of Pb, formation energies lay 0.12 eV per atom below measured enthalpies on average without the coupling, and 0.03 below with it.", "The hull is built from a list of measured and predicted phases of these elements, in the same method. Most of those were relaxed by a learned potential and then loosely by DFT, which in a few left the potential's cell as it was.", "Without spin–orbit coupling, which lowers free atoms of Tl, Pb, Bi and Po, the cohesive energy is too high.", "A label such as Pb1 counts that element's sites, in the structure's order.", "Our list of phases has no other structure of this formula, so none was compared.", "Without spin–orbit coupling, the gap in r²SCAN of a compound of Pb, Bi or Po can be far wider than the real one, as it is in PbTe and Bi₂Te₃.", "With spin–orbit coupling a gap in r²SCAN is usually too narrow, so it needn't be nearer the real one than the gap without."], "values": {"formation_energy_eV_per_atom": -0.753, "energy_above_hull_meV_per_atom": 3, "cohesive_energy_eV_per_atom": 3.6, "band_gap_eV": 1.69, "gap_is_direct": false, "least_direct_gap_eV": 1.77, "density_g_per_cm3": 5.95, "volume_Å3_per_atom": 23.55, "magnetic_order": "none", "formation_energy_with_spin_orbit_eV_per_atom": -0.698, "band_gap_with_spin_orbit_eV": 1.21, "least_direct_gap_with_spin_orbit_eV": 1.64, "dimensions_of_bonding": 3, "is_polar": true, "nearest_neighbours_Å": {"Ga–S": 2.23, "In–S": 2.59, "Pb–S": 2.79}, "neighbours": {"Pb1": "8 S (3 at 2.79 to 2.88 and 5 at 3.36 to 3.48 Å)", "Pb2": "6 S (2 at 2.83, 2 at 3.08 and 2 at 3.11 Å) [1 more S at 3.47 Å]", "In": "6 S at 2.59 to 2.81 Å [InS₆ octahedron, angles 83 to 95°]", "Ga": "4 S (1 at 2.23, 1 at 2.31 and 2 at 2.33 Å) [GaS₄ tetrahedron, angles 102 to 116°]", "S1": "2 Ga at 2.33 Å (110° apart) and 1 In at 2.81 Å", "S2": "2 In at 2.62 Å and 3 Pb (1 at 2.88 and 2 at 3.08 Å)", "S3": "1 Ga at 2.31 Å and 2 In at 2.65 Å", "S4": "1 In at 2.59 Å and 4 Pb (2 at 2.79 and 2 at 3.11 Å)", "S5": "1 Ga at 2.23 Å and 4 Pb (2 at 2.83 and 2 at 3.36 Å)"}, "shortest_distances_of_other_pairs_Å": {"In–Ga": 3.47, "Pb–Pb": 3.83, "In–In": 3.83, "Ga–Ga": 3.83, "Pb–Ga": 3.94, "Pb–In": 3.94}, "lowest_mixture_of_other_formulas": [{"formula": "PbGa2S4", "space_group": "Fddd", "share_of_atoms": 0.389, "formation_energy_eV_per_atom": -0.817, "structure_is_from": "the Materials Project"}, {"formula": "PbIn2S4", "space_group": "Pnma", "share_of_atoms": 0.389, "formation_energy_eV_per_atom": -0.747, "structure_is_from": "the Materials Project"}, {"formula": "PbS", "space_group": "Fm-3m", "share_of_atoms": 0.222, "formation_energy_eV_per_atom": -0.666, "structure_is_from": "the Materials Project"}], "energy_above_that_mixture_meV_per_atom": 3}, "structure": {"cell": {"a": 3.832, "b": 17.528, "c": 12.62}, "sites": [["Pb", "4a", 0, 0.1261, 0], ["Pb", "4a", 0, 0.1256, 0.3485], ["In", "4a", 0, 0.2038, 0.6414], ["Ga", "4a", 0, 0.4456, 0.2393], ["S", "4a", 0, 0.0434, 0.6348], ["S", "4a", 0, 0.2904, 1], ["S", "4a", 0, 0.3177, 0.2836], ["S", "4a", 0, 0.3509, 0.6575], ["S", "4a", 0, 0.4895, 0.891]], "relaxed_in": "r²SCAN", "before_relaxation": {"source": "a calculated one from the Alexandria database", "space_group": "Cmc2_1", "cell": {"a": 3.856, "b": 17.644, "c": 12.673}, "sites": [["Pb", "4a", 0, 0.1249, 0], ["Pb", "4a", 0, 0.126, 0.3481], ["In", "4a", 0, 0.2037, 0.6405], ["Ga", "4a", 0, 0.446, 0.2388], ["S", "4a", 0, 0.0432, 0.6332], ["S", "4a", 0, 0.2896, 0.9983], ["S", "4a", 0, 0.3179, 0.2833], ["S", "4a", 0, 0.3509, 0.6582], ["S", "4a", 0, 0.4896, 0.8915]]}}, "notes_on_the_results": {"notes": ["Through its 8 S, Pb1 shares faces with 2 Pb, edges with 2 Pb, 3 In and 2 Ga, and corners with 6 Pb, 3 In and 2 Ga. Through its 6 S, Pb2 shares faces with 2 Pb, edges with 2 Pb and 1 In, and corners with 6 Pb (Pb–S–Pb 119 to 166°), 4 In and 2 Ga. Through its 6 S, In shares edges with 4 Pb, 2 In and 2 Ga, and corners with 7 Pb. Through its 4 S, Ga shares edges with 2 Pb and 2 In, and corners with 4 Pb and 2 Ga (Ga–S–Ga 110°).", "The formation energy is relative to fcc Pb, tetragonal In, α-Ga and orthorhombic S₈.", "No moments survive from a start with parallel spins.", "The band gap is indirect, from the zone-boundary point k = (0, 1, 0) to Γ. The least direct gap lies at a point near k = (0, 0.33, 0). Here k is in the reciprocal axes of the conventional cell."]}, "run_times": {"relaxation_and_ground_state": ["The learned potential PET-MAD, first guess at the structure, which DFT may not use (18 atoms): 9 s on 4 vCPUs (AMD EPYC).", "r²SCAN single point, 2 runs (18 atoms): 32 s (20 k-points) and 40 s (24 k-points, spin-polarised) on 4 vCPUs (Intel Xeon).", "r²SCAN relaxation (18 atoms, 24 k-points, 10 steps): 2.0 min on 4 vCPUs (Intel Xeon).", "r²SCAN relaxation (18 atoms, 120 k-points, 2 steps): 17 s on 16 vCPUs (Intel Xeon).", "r²SCAN single point with band energies (18 atoms, 24 k-points, bands at 48 k-points): 28 s on 16 vCPUs (Intel Xeon).", "r²SCAN single point with band energies, 2 runs (18 atoms, 24 k-points): 55 s (bands at 10 k-points) and 68 s (bands at 22 k-points) on 4 vCPUs (Intel Xeon).", "r²SCAN+SOC single point with band energies, 2 runs (18 atoms, 20 k-points): 26 s (bands at 13 k-points) and 41 s (with a search for the band edges over many further k-points) on 16 vCPUs (Intel Xeon).", "Together these used 51 vCPU-minutes."]}}